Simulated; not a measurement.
{"material": "amorphous Hf₀.₉Ti₀.₁O₂ on SiGe₃", "family": "amorphous insulators on silicon, germanium and other cubic channels", "design": {"channel": "SiGe3", "host": "Hf", "guest": "Ti", "share": 0.1, "nitrogen": 0}, "what": "one cell of amorphous Hf₀.₉Ti₀.₁O₂", "formula": "Hf30Ti3O66", "method": "Quenched from the melt with the learned potential PET-MAD, which also gave the vibrations, and relaxed with its cell in r²SCAN (our DFT code). The gap with vibrations is from one snapshot, so its difference from the gap at rest is noisy. A gap is at Γ. It passes over one filled level for every 20 anions, and up to as many empty ones that are spread over fewer than ten atoms. The optical permittivity is from r²SCAN in VASP.", "check_against_measurements": {"summary": "This method failed its check, against internal photoemission from one group on 12 channels and photoemission from seven groups on silicon. Between channels, a change in the insulator's conduction edge over the channel's valence edge was 0.68 eV off (root mean square), where 0.5 was allowed and predicting no change gives 0.70. A change of insulator was 0.69 eV off for electrons, against 0.64, and 0.87 for holes, against 0.92. Without silica, both were about twice as far off as predicting no change. Against internal photoemission, the conduction edges of insulators other than silica lay 0.5 eV too low on silicon, on average, and 0.5 eV too high on germanium. Barriers for holes were 0.7 eV too high on average, and Al₂O₃'s and HfO₂'s on silicon 0.9 to 2.3 eV too high. Nine of the alloy channels weren't compared, SiGe among them. The channel's gap, which the barrier for electrons subtracts, is unchecked, as are the density, the permittivity and the bonds.", "properties": {}}, "caveats": ["By our own rule, a cell is partly crystallised if its cations' strongest Bragg peak is over half a perfect crystal's. Glassy ones have 0.15 to 0.4 of it, and some lie between.", "The hybrid's gaps of these glasses can miss those of real films by about 2 eV either way. Silica's is 9.9 eV against a measured 8.9 (Afanas'ev and Stesmans, 2000)."], "quench_ps": 13.8, "partly_crystallised": false, "density_g_cm3": 8.895, "optical_permittivity_zz": 4.262, "gap_ev": {"r2scan": 4.199, "hse06": 5.372, "dielectric_dependent_pbe0": 5.99, "dielectric_dependent_pbe0_with_vibrations": 5.907}, "cations": {"Hf": {"anions_around": 6.6, "median_bond_angstrom": 2.121}, "Ti": {"anions_around": 5.0, "median_bond_angstrom": 1.861}}, "largest_force_left_ev_angstrom": 0.021, "structure_from_learned_potential": {"lattice_angstrom": [[10.698, 0.0, 0.0], [0.0, 10.698, 0.0], [0.0, 0.0, 10.698]], "sites_fractional": [["Hf", 0.2864, 0.0229, 0.3623], ["Hf", 0.4645, 0.8508, 0.9337], ["Hf", 0.7373, 0.544, 0.8585], ["Hf", 0.6776, 0.0827, 0.0672], ["Hf", 0.578, 0.8232, 0.2291], ["O", 0.1157, 0.3899, 0.3246], ["O", 0.5585, 0.1324, 0.9199], ["Hf", 0.9527, 0.8663, 0.6804], ["O", 0.4881, 0.6562, 0.3086], ["O", 0.7252, 0.7124, 0.2678], ["O", 0.2368, 0.6796, 0.3842], ["O", 0.6284, 0.0005, 0.6242], ["O", 0.4524, 0.8676, 0.729], ["Hf", 0.8239, 0.8409, 0.9348], ["O", 0.0884, 0.6945, 0.0398], ["O", 0.3816, 0.4748, 0.9496], ["O", 0.021, 0.6684, 0.7057], ["O", 0.9806, 0.8686, 0.2569], ["Ti", 0.2481, 0.4863, 0.3356], ["O", 0.289, 0.883, 0.5133], ["O", 0.7937, 0.1601, 0.9308], ["O", 0.2761, 0.6034, 0.1761], ["Hf", 0.1467, 0.7465, 0.2146], ["O", 0.5789, 0.2278, 0.1567], ["Hf", 0.3925, 0.5745, 0.7744], ["O", 0.7614, 0.402, 0.386], ["Hf", 0.9541, 0.1526, 0.822], ["Hf", 0.6539, 0.5597, 0.3896], ["O", 0.8922, 0.0871, 0.4299], ["O", 0.0208, 0.822, 0.4996], ["O", 0.8001, 0.8702, 0.5519], ["O", 0.0092, 0.3365, 0.8124], ["O", 0.794, 0.7376, 0.7618], ["O", 0.6407, 0.8937, 0.8752], ["O", 0.391, 0.1486, 0.7192], ["Hf", 0.189, 0.3555, 0.8937], ["Hf", 0.4819, 0.3008, 0.8743], ["O", 0.1387, 0.1591, 0.8778], ["O", 0.0819, 0.5443, 0.5106], ["O", 0.2354, 0.1027, 0.5431], ["Hf", 0.643, 0.8145, 0.6777], ["O", 0.9383, 0.3434, 0.5296], ["O", 0.8299, 0.6599, 0.9881], ["O", 0.8063, 0.9447, 0.0886], ["Hf", 0.6773, 0.1102, 0.7701], ["Hf", 0.1557, 0.7117, 0.5589], ["Hf", 0.9686, 0.5394, 0.0786], ["O", 0.3114, 0.9629, 0.9099], ["Hf", 0.0144, 0.4642, 0.6724], ["O", 0.1068, 0.1014, 0.3457], ["O", 0.8214, 0.4741, 0.7085], ["Hf", 0.3068, 0.9819, 0.6943], ["O", 0.8917, 0.4242, 0.2025], ["O", 0.5701, 0.6343, 0.7949], ["O", 0.1677, 0.8438, 0.7143], ["O", 0.4069, 0.182, 0.4088], ["O", 0.6611, 0.1912, 0.4743], ["Hf", 0.7293, 0.3404, 0.5718], ["Hf", 0.7323, 0.3598, 0.1251], ["O", 0.4561, 0.9014, 0.3505], ["O", 0.8066, 0.1796, 0.1776], ["O", 0.153, 0.3106, 0.6166], ["O", 0.0011, 0.852, 0.877], ["O", 0.3724, 0.3868, 0.7361], ["O", 0.6105, 0.2843, 0.7286], ["Hf", 0.0474, 0.1693, 0.5189], ["Ti", 0.7286, 0.0411, 0.4723], ["Hf", 0.3325, 0.2739, 0.579], ["O", 0.3296, 0.1254, 0.1936], ["O", 0.3353, 0.4293, 0.4643], ["O", 0.0008, 0.6249, 0.2607], ["O", 0.612, 0.482, 0.2052], ["O", 0.8344, 0.6161, 0.4541], ["O", 0.6131, 0.4162, 0.959], ["O", 0.8392, 0.4326, 0.9808], ["O", 0.3264, 0.7138, 0.8891], ["O", 0.5952, 0.4688, 0.5406], ["O", 0.3358, 0.6543, 0.6143], ["Hf", 0.1378, 0.7165, 0.8597], ["Hf", 0.4148, 0.7467, 0.4586], ["Hf", 0.9453, 0.4715, 0.3785], ["Ti", 0.4357, 0.2429, 0.251], ["O", 0.7127, 0.9425, 0.3292], ["O", 0.1752, 0.5287, 0.7966], ["O", 0.8264, 0.1966, 0.6818], ["O", 0.837, 0.9819, 0.7877], ["O", 0.3695, 0.3952, 0.2243], ["O", 0.3269, 0.2441, 0.9775], ["Hf", 0.9467, 0.0537, 0.2305], ["Hf", 0.8588, 0.7906, 0.3809], ["O", 0.0268, 0.0513, 0.6648], ["Hf", 0.4441, 0.5464, 0.1167], ["O", 0.1067, 0.4266, 0.0347], ["Hf", 0.2314, 0.0834, 0.0296], ["O", 0.0563, 0.078, 0.088], ["O", 0.5153, 0.7179, 0.0671], ["O", 0.5891, 0.7238, 0.5228], ["O", 0.5357, 0.9518, 0.0948], ["O", 0.2356, 0.908, 0.2107]]}, "structure_after_r2scan": {"lattice_angstrom": [[10.807, -0.064, -0.198], [-0.064, 10.641, -0.112], [-0.198, -0.112, 10.645]], "sites_fractional": [["Hf", 0.2867, 0.0239, 0.3651], ["Hf", 0.4698, 0.8534, 0.9346], ["Hf", 0.7367, 0.5436, 0.8539], ["Hf", 0.6804, 0.0805, 0.0653], ["Hf", 0.5721, 0.824, 0.2338], ["O", 0.1087, 0.3911, 0.3183], ["O", 0.561, 0.1293, 0.9159], ["Hf", 0.9546, 0.8667, 0.6805], ["O", 0.4837, 0.6514, 0.3099], ["O", 0.7174, 0.7127, 0.2699], ["O", 0.2331, 0.6768, 0.3855], ["O", 0.6304, 0.9985, 0.6199], ["O", 0.4571, 0.8731, 0.7317], ["Hf", 0.8316, 0.8416, 0.9353], ["O", 0.0863, 0.6917, 0.0393], ["O", 0.3782, 0.4739, 0.9511], ["O", 0.0231, 0.6691, 0.7079], ["O", 0.9811, 0.8698, 0.2563], ["Ti", 0.2448, 0.4823, 0.3306], ["O", 0.2899, 0.8821, 0.5154], ["O", 0.7944, 0.1612, 0.93], ["O", 0.2704, 0.5989, 0.177], ["Hf", 0.1424, 0.7451, 0.2175], ["O", 0.5789, 0.225, 0.1559], ["Hf", 0.3935, 0.5774, 0.7774], ["O", 0.7603, 0.4015, 0.3863], ["Hf", 0.9532, 0.1548, 0.8241], ["Hf", 0.6541, 0.5588, 0.3887], ["O", 0.8947, 0.0844, 0.425], ["O", 0.0217, 0.8207, 0.5001], ["O", 0.8026, 0.8683, 0.5506], ["O", 0.0114, 0.3369, 0.8111], ["O", 0.7951, 0.7351, 0.7621], ["O", 0.6482, 0.893, 0.8828], ["O", 0.3896, 0.1537, 0.7255], ["Hf", 0.1901, 0.3593, 0.9015], ["Hf", 0.4783, 0.2942, 0.8693], ["O", 0.1393, 0.1612, 0.8779], ["O", 0.0783, 0.5439, 0.5124], ["O", 0.236, 0.1011, 0.5462], ["Hf", 0.6457, 0.8159, 0.6797], ["O", 0.9383, 0.3402, 0.5281], ["O", 0.8292, 0.6606, 0.9889], ["O", 0.8149, 0.9496, 0.0894], ["Hf", 0.6787, 0.1126, 0.768], ["Hf", 0.156, 0.7114, 0.5604], ["Hf", 0.9652, 0.5374, 0.0772], ["O", 0.3152, 0.9642, 0.9122], ["Hf", 0.0154, 0.4634, 0.6727], ["O", 0.1093, 0.1037, 0.3461], ["O", 0.8235, 0.474, 0.7061], ["Hf", 0.3088, 0.9819, 0.6967], ["O", 0.8813, 0.4311, 0.1997], ["O", 0.5695, 0.6394, 0.7985], ["O", 0.1698, 0.8458, 0.7165], ["O", 0.4061, 0.1844, 0.4122], ["O", 0.6628, 0.1872, 0.466], ["Hf", 0.729, 0.3391, 0.5696], ["Hf", 0.7267, 0.3605, 0.1167], ["O", 0.4525, 0.8991, 0.3546], ["O", 0.8081, 0.1837, 0.1758], ["O", 0.155, 0.3121, 0.6166], ["O", 0.0063, 0.8552, 0.8786], ["O", 0.3814, 0.3921, 0.7306], ["O", 0.6095, 0.2807, 0.7217], ["Hf", 0.0494, 0.1671, 0.5191], ["Ti", 0.7335, 0.0402, 0.4721], ["Hf", 0.3314, 0.2764, 0.5789], ["O", 0.3317, 0.1226, 0.195], ["O", 0.3285, 0.4301, 0.4652], ["O", 0.996, 0.6281, 0.262], ["O", 0.6087, 0.48, 0.2012], ["O", 0.8354, 0.6175, 0.4515], ["O", 0.614, 0.4137, 0.9499], ["O", 0.8387, 0.4312, 0.9734], ["O", 0.3276, 0.7178, 0.8896], ["O", 0.5966, 0.4665, 0.5368], ["O", 0.3359, 0.6564, 0.6171], ["Hf", 0.1408, 0.7186, 0.8624], ["Hf", 0.4122, 0.7438, 0.4601], ["Hf", 0.9419, 0.4708, 0.3788], ["Ti", 0.441, 0.2411, 0.253], ["O", 0.7102, 0.9431, 0.3271], ["O", 0.1768, 0.5281, 0.7994], ["O", 0.825, 0.1948, 0.68], ["O", 0.8383, 0.9798, 0.7871], ["O", 0.3705, 0.3913, 0.2267], ["O", 0.3297, 0.2441, 0.9796], ["Hf", 0.9489, 0.0558, 0.2247], ["Hf", 0.8611, 0.7908, 0.377], ["O", 0.0252, 0.053, 0.6658], ["Hf", 0.438, 0.5475, 0.1226], ["O", 0.1035, 0.4234, 0.0398], ["Hf", 0.2315, 0.0848, 0.028], ["O", 0.0581, 0.0806, 0.0861], ["O", 0.5072, 0.7187, 0.0708], ["O", 0.5869, 0.7224, 0.5253], ["O", 0.5395, 0.9529, 0.098], ["O", 0.2317, 0.9063, 0.2144]]}, "run_times": ["r²SCAN and HSE06 on the channel's crystal in our DFT code (8 atoms): 227 s on 16 vCPUs (AMD EPYC).", "melt, quench and vibrations of the glass with PET-MAD, 6 runs (99 atoms): 1,401 to 1,451 s each on 4 vCPUs (AMD EPYC).", "r²SCAN relaxation of the glass in our DFT code, 6 runs (99 atoms): 182 to 562 s each on 16 vCPUs (AMD EPYC).", "levels of the glass in our DFT code, once with HSE06 and twice with dielectric-dependent PBE0, 6 runs (99 atoms): 435 to 839 s each on 16 vCPUs (AMD EPYC, Intel Xeon).", "melt and quench of the insulator on the channel with PET-MAD, 10 runs (224 atoms): 720 to 3,553 s each on 16 vCPUs (AMD EPYC, Intel Xeon).", "r²SCAN relaxation of the stack in our DFT code, 10 runs (224 atoms): 289 to 1,115 s each on 16 vCPUs (AMD EPYC, Intel Xeon)."]}